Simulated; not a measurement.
{"material": "amorphous SiO₂/largely crystalline HfO₂ with an oxide layer of 75% Dy and 25% Cs", "family": "dipole layers between amorphous silica and largely crystalline hafnia", "design": {"dopant": "Dy", "codopant": "Cs", "share": 25}, "added_cations_1e14_per_cm2": {"Cs": 1.81, "Dy": 5.44}, "method": "Learned potentials made this structure. NEP89 quenched the two films, and PET-MAD relaxed them, and then, with every mass set to 25 u, melted the middle of the stack at 5000 K, held it at 3200 K for 4.5 ps, cooled it to 1400 K in 9 ps and then to 100 K, and relaxed it. r²SCAN in our DFT code at 500 eV (PAW, Γ point, dipole correction) then relaxed it for up to 12 steps, towards 0.12 eV/Å. Atoms tagged 0 stayed where the potentials put them, and those tagged 2 moved as one body. The undoped stacks' and crystalline oxides' values were calculated beforehand in our DFT code, with the same PAW files. A threshold shift is the vacuum step of a blank, which is the same stack with a layer of HfO₂, less this stack's. The learned potential is poor for open 4f shells, so it melted Y in place of Dy, and only the DFT relaxation tells the two apart. There Dy is trivalent, with its 4f electrons held in the core, so their levels are left out of the gap.", "check_against_measurements": "This method missed its check: for six elements, differences between mean shifts were 0.32 V off, where 0.25 was allowed and predicting no change gives 0.44. That supports a large change's direction, and not its size. The other quantities are unchecked. No measured shift was compared for Cs. Measured with Dy alone, in other stacks: about −0.25 V from a 1 nm cap, of which an unknown share reached the interface (Van Elshocht et al., Journal of Vacuum Science and Technology B 27, 209, 2009).", "limits": "There is no silicon channel, gate metal or fixed charge, and the layer was put at the interface by hand. The potentials have no explicit long-range electrostatics. PET-MAD's energies favour large dipoles more than r²SCAN's do, so it probably exaggerates differences between layers. The slab's free faces can set its gap. The melt's height is fixed by an assumed volume for each oxide, which the added thickness mostly repeats.", "note": "This is one small glass. Its step scatters from glass to glass by 0.6 to 1.2 V, depending on the layer, so only the mean of many is a prediction. A state's shares are as our DFT code divides it among the atoms, and another division would give other shares.", "caution": "Some of these results are doubtful; see the notes after them.", "zero_of_the_shifts": "The blank only adds HfO₂ to HfO₂, which should shift nothing, yet its vacuum step lies 0.26 ± 0.05 V from that of the stack with no layer, for an unknown cause. So the zero of these shifts is unsure by about that much, and those from the blank were mostly more negative than the measured ones.", "threshold_shift_of_all_cells_V": {"mean": -0.76, "standard_error": 0.079, "cells": 125, "mean_from_the_stack_with_no_layer": -0.489}, "r2SCAN": {"vacuum_step_hafnia_less_silica_eV": -1.944, "slab_gap_eV": 3.56, "highest_filled_state_shares": {"Si": 0.05, "O": 0.95, "Hf": 0.0, "Dy": 0.0, "Cs": 0.0}, "lowest_empty_state_shares": {"Si": 0.0, "O": 0.4, "Hf": 0.6, "Dy": 0.0, "Cs": 0.0}, "threshold_shift_V": 0.548, "largest_force_left_eV_per_angstrom": 0.089, "dopants": {"Cs": {"effective_coordination_number": 8.89, "oxygen_bond_angstrom": 3.225, "share_of_its_oxygens_on_Si": 0.85, "share_of_its_oxygens_on_Hf": 0.15}, "Dy": {"effective_coordination_number": 4.47, "oxygen_bond_angstrom": 2.22, "share_of_its_oxygens_on_Si": 0.57, "share_of_its_oxygens_on_Hf": 0.43}}, "Si_O_Si_bridges": 41, "oxygens_on_one_Si": 14, "O_O_bonds": 0}, "structure_from_the_learned_potentials": {"cell_angstrom": [10.5, 10.5, 30.0], "elements": "Si O O Si O O O O O O O O O O Si O O O O Si O Si O Si O O O Si O O Si O Si Si O O O O O Si O O Si Si Si Si Si O O O O O O Si Si O O O Si Si Si Si O O O O O O Si Si O O O O Hf O O Hf Hf O O Hf O O O O O Hf Hf O O Hf Hf O O Hf O O O O O Hf O O O Hf Hf Hf O O Hf O O O Hf O O O O O O O O Hf O Hf Hf Hf Hf O O O O O O O O Hf Hf Hf Hf O O O Dy O O Dy O O Dy O O Dy O O Cs Dy Cs O O Dy", "tags": "100111110011010010000000101011011001100100010100000110010011110011111001221221222221111112221121211121212221121212221122112211212111221212221111111111111111111111", "positions_angstrom": [[4.702, 5.328, 9.926], [6.033, 1.217, 6.51], [3.886, 8.082, 8.826], [1.423, 4.655, 12.855], [9.576, 0.492, 12.65], [1.233, 8.372, 13.746], [10.09, 0.94, 9.913], [5.344, 4.061, 10.645], [4.447, 2.524, 8.237], [1.002, 2.716, 5.474], [2.61, 3.687, 12.328], [4.733, 2.254, 12.329], [8.086, 0.843, 8.196], [1.571, 7.62, 9.976], [3.244, 1.565, 8.767], [6.092, 9.52, 8.043], [3.068, 5.363, 9.962], [9.304, 9.105, 8.245], [6.905, 5.936, 6.239], [1.547, 9.244, 6.077], [5.449, 5.414, 8.489], [9.769, 4.477, 8.706], [0.288, 3.91, 7.606], [2.596, 6.413, 6.2], [8.328, 8.648, 13.009], [10.462, 9.365, 5.798], [8.301, 9.734, 10.512], [6.982, 0.121, 7.213], [0.078, 3.803, 12.932], [3.348, 7.547, 12.32], [2.14, 1.703, 6.088], [5.66, 4.67, 13.195], [4.744, 7.912, 11.573], [4.805, 9.402, 9.014], [7.857, 9.764, 6.144], [8.98, 3.574, 9.706], [3.474, 7.628, 14.922], [8.753, 5.523, 8.016], [1.642, 5.239, 5.602], [3.152, 2.194, 11.917], [5.622, 3.816, 6.338], [9.032, 7.354, 6.182], [8.516, 5.862, 6.452], [8.4, 10.047, 12.092], [4.952, 2.414, 6.686], [1.612, 1.425, 16.93], [9.152, 8.893, 6.61], [4.192, 6.049, 6.181], [2.104, 0.169, 5.536], [2.278, 7.878, 5.495], [9.487, 4.816, 5.591], [2.92, 1.949, 10.302], [0.311, 2.379, 16.669], [5.515, 5.344, 6.854], [2.284, 7.912, 8.578], [5.0, 9.252, 10.661], [2.138, 6.531, 7.755], [2.01, 1.713, 7.724], [9.071, 10.466, 9.208], [2.421, 7.314, 13.7], [1.594, 6.007, 10.29], [5.843, 3.476, 12.1], [3.814, 0.082, 8.604], [1.738, 9.137, 7.681], [0.321, 5.36, 9.599], [6.413, 9.276, 14.98], [5.239, 6.64, 10.732], [2.36, 1.066, 12.745], [6.792, 9.107, 13.48], [0.465, 4.179, 6.016], [3.65, 2.209, 5.739], [5.788, 7.966, 12.85], [7.289, 10.044, 24.46], [2.041, 3.033, 24.477], [7.488, 8.228, 20.37], [2.041, 10.037, 24.465], [4.485, 6.53, 24.526], [1.952, 8.21, 20.386], [5.914, 3.033, 22.986], [9.729, 3.037, 24.523], [7.289, 3.04, 24.453], [0.668, 10.038, 22.993], [9.73, 6.54, 24.517], [1.203, 3.07, 20.765], [0.773, 8.185, 18.675], [8.622, 9.947, 20.293], [3.73, 1.118, 19.892], [4.649, 6.7, 19.258], [7.19, 4.763, 20.439], [2.041, 6.54, 24.476], [4.485, 3.028, 24.521], [0.671, 3.039, 23.002], [2.097, 4.894, 20.341], [9.404, 1.392, 18.975], [10.054, 4.788, 22.708], [5.042, 10.306, 19.172], [2.077, 8.285, 22.514], [3.711, 4.634, 19.224], [6.096, 9.916, 20.891], [3.494, 8.783, 19.28], [7.326, 8.287, 22.509], [9.985, 6.465, 18.981], [10.052, 8.289, 22.702], [1.014, 10.012, 20.838], [2.08, 4.79, 22.521], [8.584, 8.288, 24.091], [3.333, 1.28, 24.099], [7.715, 1.444, 20.264], [0.735, 6.512, 20.785], [7.327, 4.795, 22.504], [1.891, 1.253, 20.294], [4.484, 10.03, 24.524], [8.52, 3.451, 19.75], [9.73, 10.038, 24.516], [8.58, 1.288, 24.088], [7.324, 1.288, 22.502], [1.067, 5.063, 18.59], [6.049, 6.584, 20.913], [10.053, 1.291, 22.704], [4.797, 1.281, 22.702], [3.239, 6.633, 20.679], [6.979, 6.653, 15.885], [4.803, 4.784, 22.711], [3.333, 8.28, 24.099], [6.293, 3.003, 20.909], [6.949, 4.959, 16.925], [8.581, 4.788, 24.091], [9.856, 9.906, 18.589], [5.915, 10.034, 22.991], [7.766, 3.138, 16.726], [1.334, 0.586, 18.366], [1.791, 0.176, 15.872], [2.077, 1.293, 22.514], [4.801, 8.282, 22.708], [8.976, 9.971, 16.903], [7.29, 6.539, 24.47], [4.839, 9.842, 17.193], [0.671, 6.538, 22.999], [5.92, 6.534, 22.996], [3.336, 4.781, 24.104], [9.353, 3.117, 17.832], [6.234, 5.349, 18.709], [6.582, 1.013, 18.765], [5.092, 4.659, 16.142], [9.391, 2.52, 11.481], [8.7, 8.042, 18.587], [2.09, 5.667, 14.055], [0.935, 10.47, 13.811], [6.886, 10.497, 12.625], [8.992, 5.217, 17.72], [3.063, 8.773, 16.868], [6.089, 8.258, 18.875], [8.589, 6.349, 20.434], [3.081, 4.574, 17.174], [3.67, 6.754, 17.512], [1.216, 5.922, 11.845], [5.448, 1.66, 15.268], [7.16, 8.752, 16.895], [8.263, 6.318, 11.135], [2.873, 2.409, 17.037], [7.35, 2.942, 12.067], [5.241, 6.221, 14.555]]}, "structure_after_r2SCAN": {"cell_angstrom": [10.5, 10.5, 30.0], "elements": "Si O O Si O O O O O O O O O O Si O O O O Si O Si O Si O O O Si O O Si O Si Si O O O O O Si O O Si Si Si Si Si O O O O O O Si Si O O O Si Si Si Si O O O O O O Si Si O O O O Hf O O Hf Hf O O Hf O O O O O Hf Hf O O Hf Hf O O Hf O O O O O Hf O O O Hf Hf Hf O O Hf O O O Hf O O O O O O O O Hf O Hf Hf Hf Hf O O O O O O O O Hf Hf Hf Hf O O O Dy O O Dy O O Dy O O Dy O O Cs Dy Cs O O Dy", "tags": "100111110011010010000000101011011001100100010100000110010011110011111001221221222221111112221121211121212221121212221122112211212111221212221111111111111111111111", "positions_angstrom": [[4.729, 5.265, 9.923], [6.033, 1.217, 6.51], [3.886, 8.082, 8.826], [1.508, 4.544, 12.825], [9.627, 0.403, 12.645], [1.245, 8.17, 13.676], [10.136, 0.893, 9.885], [5.377, 3.989, 10.632], [4.447, 2.524, 8.237], [1.002, 2.716, 5.474], [2.698, 3.56, 12.356], [4.811, 2.125, 12.288], [8.086, 0.843, 8.196], [1.602, 7.584, 9.989], [3.244, 1.565, 8.767], [6.092, 9.52, 8.043], [3.093, 5.292, 9.932], [9.304, 9.105, 8.245], [6.905, 5.936, 6.239], [1.547, 9.244, 6.077], [5.449, 5.414, 8.489], [9.769, 4.477, 8.706], [0.288, 3.91, 7.606], [2.596, 6.413, 6.2], [8.427, 8.535, 12.954], [10.462, 9.365, 5.798], [8.268, 9.782, 10.514], [6.982, 0.121, 7.213], [0.147, 3.721, 12.9], [3.416, 7.492, 12.307], [2.14, 1.703, 6.088], [5.76, 4.532, 13.177], [4.819, 7.845, 11.564], [4.805, 9.402, 9.014], [7.857, 9.764, 6.144], [9.011, 3.544, 9.704], [3.511, 7.488, 14.904], [8.753, 5.523, 8.016], [1.642, 5.239, 5.602], [3.221, 2.074, 11.918], [5.622, 3.816, 6.338], [9.032, 7.354, 6.182], [8.516, 5.862, 6.452], [8.423, 9.984, 12.104], [4.952, 2.414, 6.686], [1.594, 0.956, 16.92], [9.152, 8.893, 6.61], [4.192, 6.049, 6.181], [2.104, 0.169, 5.536], [2.278, 7.878, 5.495], [9.487, 4.816, 5.591], [2.928, 1.898, 10.313], [0.276, 1.884, 16.679], [5.515, 5.344, 6.854], [2.284, 7.912, 8.578], [5.046, 9.199, 10.661], [2.138, 6.531, 7.755], [2.01, 1.713, 7.724], [9.066, 10.458, 9.2], [2.487, 7.179, 13.655], [1.632, 5.962, 10.264], [5.907, 3.355, 12.056], [3.814, 0.082, 8.604], [1.738, 9.137, 7.681], [0.322, 5.355, 9.608], [6.542, 8.952, 15.01], [5.278, 6.569, 10.722], [2.456, 0.93, 12.755], [6.896, 8.906, 13.497], [0.465, 4.179, 6.016], [3.65, 2.209, 5.739], [5.871, 7.817, 12.834], [7.259, 9.485, 24.436], [2.011, 2.474, 24.453], [7.455, 7.702, 20.355], [2.011, 9.479, 24.441], [4.454, 5.971, 24.502], [1.928, 7.67, 20.359], [5.883, 2.474, 22.962], [9.698, 2.478, 24.499], [7.258, 2.482, 24.429], [0.638, 9.48, 22.969], [9.7, 5.981, 24.493], [1.199, 2.529, 20.73], [0.778, 7.655, 18.639], [8.589, 9.43, 20.31], [3.706, 0.603, 19.899], [4.622, 6.196, 19.203], [7.132, 4.224, 20.402], [2.01, 5.981, 24.452], [4.454, 2.469, 24.497], [0.64, 2.481, 22.978], [2.072, 4.361, 20.294], [9.449, 0.894, 19.022], [10.023, 4.229, 22.684], [5.014, 9.792, 19.171], [2.047, 7.727, 22.489], [3.684, 4.141, 19.156], [6.042, 9.34, 20.883], [3.485, 8.268, 19.296], [7.295, 7.729, 22.484], [9.945, 5.948, 18.965], [10.022, 7.73, 22.678], [0.978, 9.467, 20.806], [2.05, 4.232, 22.496], [8.553, 7.73, 24.066], [3.303, 0.722, 24.074], [7.722, 0.918, 20.254], [0.699, 5.971, 20.762], [7.297, 4.237, 22.48], [1.866, 0.712, 20.275], [4.454, 9.472, 24.5], [8.497, 2.944, 19.736], [9.7, 9.48, 24.492], [8.55, 0.729, 24.063], [7.294, 0.73, 22.478], [1.043, 4.548, 18.559], [5.996, 6.032, 20.881], [10.022, 0.732, 22.679], [4.767, 0.722, 22.678], [3.203, 6.095, 20.627], [6.941, 6.264, 15.946], [4.772, 4.226, 22.687], [3.302, 7.721, 24.075], [6.27, 2.45, 20.88], [6.919, 4.487, 16.865], [8.55, 4.229, 24.066], [9.864, 9.397, 18.617], [5.884, 9.475, 22.967], [7.718, 2.644, 16.724], [1.357, 0.043, 18.322], [1.801, -0.229, 15.812], [2.047, 0.734, 22.49], [4.77, 7.723, 22.684], [9.003, 9.501, 16.944], [7.26, 5.98, 24.446], [4.797, 9.362, 17.205], [0.641, 5.98, 22.975], [5.889, 5.976, 22.972], [3.306, 4.222, 24.08], [9.308, 2.618, 17.82], [6.204, 4.816, 18.656], [6.621, 0.418, 18.756], [5.056, 4.265, 16.073], [9.466, 2.431, 11.441], [8.696, 7.55, 18.61], [2.201, 5.527, 14.027], [0.996, 10.267, 13.725], [6.931, 10.36, 12.744], [8.963, 4.719, 17.687], [2.975, 8.368, 16.893], [6.066, 7.736, 18.856], [8.539, 5.805, 20.403], [3.053, 4.115, 17.121], [3.639, 6.303, 17.452], [1.327, 5.824, 11.832], [5.35, 1.223, 15.192], [7.155, 8.336, 16.926], [8.306, 6.09, 11.324], [2.84, 1.953, 17.057], [7.411, 2.807, 12.0], [5.21, 5.965, 14.611]]}, "notes_on_the_results": {"known_limit": "Where our DFT code holds a lanthanide's 4f shell in the core, it uses pslibrary's PAW files with an added f projector. That projector was set by agreement with VASP, so a repeat in VASP isn't wholly independent. "}, "run_times": ["melt and quench of 2 cells with the learned potential PET-MAD, 64 runs (162 atoms): 1,912 to 5,877 s each on 4 vCPUs (AMD EPYC, Intel Xeon).", "r²SCAN relaxation in our DFT code, 126 runs (162 atoms): 134 to 1,678 s each on 16 vCPUs (AMD EPYC, Intel Xeon).", "HSE06 single point in our DFT code, 4 runs (162 atoms): 499 to 772 s each on 16 vCPUs (AMD EPYC)."]}